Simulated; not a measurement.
{"material": "YAs on InAlAs₂(001)", "family": "semiconductors under one contact", "design": {"semiconductor": "InAlAs2", "face": "(001)", "contact": "YAs"}, "name": "YAs on InAlAs₂(001)", "semiconductor": "InAlAs2", "semiconductor_face": "(001)", "contact": "YAs", "contact_structure": "rock salt", "contact_space_group": "Fm-3m", "spin": "none, so any magnetic order is left out", "terminating_element": null, "segregated_element": null, "method": "Periodic cells of alternating semiconductor and contact, each with two interfaces and its own orientation of the contact, which takes the strain. The learned potential PET-MAD chose each cell's endings and arrangement. Our DFT code then relaxed all but the semiconductor's middle in r²SCAN (PAW, 480 eV). A barrier joins r²SCAN's Fermi level to the bulk's HSE06 band edges through the electrostatic potential in that middle, with spin–orbit coupling in the valence edge. It and the interface energy are means of the cell's two interfaces. The interface energy is against the bulk semiconductor and the strained contact, whose strain energy is the learned potential's, at the chemical potentials given, which are in the middle of any range that is left free, and against the pure element for any added atoms. That with no reservoir has each cell at the potentials that favour it least, of those that the two crystals allow with the difference between the two mixed elements held as given. A relaxation has settled once its forces are under 0.12 eV/Å and the next step promises under 0.03 eV, or once they are under 0.35 eV/Å and two steps have gained under 0.03 eV.", "check_against_measurements": {"summary": "The calculated electron barriers were compared with 84 published values, for cleanly laid metals and a few silicides on 16 semiconductors, and their difference between two semiconductors under one contact was 0.42 eV off (root mean square), or 0.38 eV without two partly finished cases. Diamond, SiC, GaN and ZnO were then set aside, as their barriers had been 0.6 to 1.2 eV off in separate checks of changing the contact, and on the other eleven it was 0.30 eV off, against 0.58 eV for predicting none, with barriers that were 0.16 eV too low on average, and nearly 0.4 eV on ZnS, ZnTe and CdTe. The difference between two contacts on one III–V crystal was worse than predicting none, and so was that between two nitrides or other such compounds on Si or Ge. On Ge, counting a later comparison, six of the seven contacts that were calculated under 0.35 eV measure 0.49 to 0.60. The ordered alloys, InAs, GaSb, AlSb, AlP, BP, BAs, BeTe, CdSe, the polar faces of CdS, compound contacts on any of these but Si and Ge, hole barriers, interface energies and the effect of changing the face are unchecked.", "properties": {"electron barrier": {"bar": "missed, with an error in a change of 0.42 eV, against a bar of 0.40 and 1.50 for predicting no change, once two partly finished cases are counted", "least_change_taken_as_resolved": "0.45 eV"}}, "failed": {"a barrier's change between two contacts on one III–V crystal": "an error in a change of 0.22 eV, against a bar of 0.40 and 0.17 for predicting no change", "a barrier's change between two nitrides or other such compounds on Si or Ge": "an error in a change of 0.36 eV, against a bar of 0.40 and 0.26 for predicting no change"}}, "notes": ["arsenic's chemical potential is against its layers as r²SCAN relaxed them, which lie much further apart than in grey arsenic", "every interface is clean and at 0 K; the search lets the outer 3 to 4 Å of each crystal mix, which for a reactive metal can take up most or all of the contact, as that may be only 11 Å thick", "the search is short and can miss the lowest arrangement, and the barriers have no image lowering or band bending", "the k-mesh is shifted to leave out the zone's centre, so states at a band's very edge aren't sampled; a negative barrier means that the Fermi level lies in the band, and its size is rough", "VASP supplied the band edges' small steps from the k-mesh to the true extrema, and the spin–orbit shift", "the two mixed elements' chemical potentials differ as the energies of formation of InAs and AlAs do, or as nearly as the contact allows", "InAlAs₂ is an ordered crystal, which stands for the alloy with equal parts"], "caution": "Some of these results are doubtful; see the notes after them.", "electron_barrier_eV": 0.51, "hole_barrier_eV": 0.85, "hse06_band_gap_eV": 1.36, "interface_energy_J_per_m2": 1.12, "interface_energy_with_no_reservoir_J_per_m2": 1.22, "values_are": "means over the cells", "cells_without_a_result": 0, "barrier_standard_error_eV": 0.31, "barrier_standard_error_is": "from the difference between a cell's two interfaces", "chemical_potentials_against_the_elements_eV": {"In": -0.37, "Al": -0.85, "As": -0.37, "Y": -3.3}, "cells": [{"contact_face": "(100)", "contact_strains_percent": [0.9, 0.9], "area_angstrom2": 69.1, "formula": "Al16As52In17Y21", "electron_barrier_eV": 0.45, "hole_barrier_eV": 0.91, "interface_energy_J_per_m2": 1.05, "rough_electron_barriers_at_the_semiconductors_upper_and_lower_faces_from_the_field_in_its_middle_eV": [1.0, -0.09], "k_mesh": [4, 4, 1], "largest_force_eV_per_angstrom": 0.058, "relaxation_settled": true, "thickest_mixed_layer_angstrom": 0.3, "contact_atoms": 41, "contact_atoms_over_3.6_angstrom_from_the_semiconductors": 25, "structure_from_the_learned_potential": {"lattice_angstrom": [[8.311, 0.0, 0.0], [0.0, 8.311, 0.0], [-2.087, 3.419, 39.081]], "species": ["As", "As", "Y", "Y", "Y", "Y", "As", "As", "Y", "Y", "As", "As", "Y", "Y", "As", "As", "In", "Y", "In", "As", "As", "As", "As", "In", "Al", "Al", "Al", "Al", "As", "As", "As", "As", "In", "In", "In", "In", "As", "As", "As", "As", "Al", "Al", "Al", "Al", "As", "As", "As", "As", "In", "In", "In", "In", "As", "As", "As", "As", "Al", "Al", "Al", "Al", "As", "As", "As", "As", "In", "In", "In", "In", "As", "As", "As", "As", "Al", "Al", "Al", "Al", "As", "As", "As", "As", "In", "In", "As", "As", "As", "As", "Y", "Y", "Y", "Y", "Y", "Y", "Y", "Y", "As", "As", "As", "As", "Y", "Y", "Y", "Y", "As", "As", "As", "As"], "cartesian_positions_angstrom": [[8.331, 0.717, -15.513], [4.157, 0.721, -15.515], [6.245, -1.344, -15.484], [6.248, 2.802, -15.528], [2.092, -1.38, -15.541], [2.089, 2.797, -15.511], [-0.001, 4.878, -15.455], [4.178, 4.874, -15.453], [8.372, 0.744, -12.737], [4.117, 0.744, -12.74], [6.243, 7.053, -12.39], [6.245, 2.708, -12.62], [4.222, 4.884, -12.627], [-0.042, 4.886, -12.628], [2.09, -1.46, -12.676], [2.088, 2.852, -12.451], [2.083, 1.592, -9.974], [6.238, 8.067, -9.633], [6.244, 3.802, -9.934], [8.222, 6.258, -8.713], [4.259, 6.255, -8.711], [4.329, 2.023, -8.722], [8.15, 2.029, -8.718], [2.088, 7.072, -9.979], [0.048, -0.019, -7.217], [-0.001, 4.151, -7.296], [4.114, 8.288, -7.215], [4.174, 4.148, -7.296], [6.236, -0.009, -5.92], [6.241, 4.163, -5.93], [2.081, 0.012, -5.878], [2.086, 4.146, -5.951], [6.233, 6.233, -4.298], [6.233, 2.078, -4.298], [2.078, 6.233, -4.298], [2.078, 2.078, -4.298], [0.0, 6.233, -2.695], [0.0, 2.078, -2.695], [4.156, 6.233, -2.695], [4.156, 2.078, -2.695], [0.0, 0.0, -1.348], [0.0, 4.156, -1.348], [4.156, 8.311, -1.348], [4.156, 4.156, -1.348], [6.233, 0.0, 0.0], [6.233, 4.156, 0.0], [2.078, 0.0, 0.0], [2.078, 4.156, 0.0], [6.233, 6.233, 1.603], [6.233, 2.078, 1.603], [2.078, 6.233, 1.603], [2.078, 2.078, 1.603], [0.0, 6.233, 3.206], [0.0, 2.078, 3.206], [4.156, 6.233, 3.206], [4.156, 2.078, 3.206], [0.0, 0.0, 4.554], [0.0, 4.156, 4.554], [4.156, 8.311, 4.554], [4.156, 4.156, 4.554], [6.233, 0.012, 5.901], [6.233, 4.131, 5.902], [2.078, -0.024, 5.901], [2.077, 4.168, 5.901], [6.229, 6.227, 7.472], [2.075, 2.071, 7.471], [6.23, 2.071, 7.547], [2.075, 6.227, 7.546], [4.116, 2.067, 9.115], [8.271, 6.223, 9.112], [0.036, 2.066, 9.112], [4.19, 6.222, 9.114], [4.151, 4.144, 10.483], [8.306, 4.144, 10.479], [8.306, 8.3, 10.48], [4.151, 8.299, 10.482], [2.072, 7.946, 11.87], [6.23, 0.34, 11.869], [2.071, 4.494, 11.867], [6.231, 3.792, 11.869], [2.065, 2.064, 12.599], [6.243, 6.222, 12.6], [4.041, 2.064, 14.858], [8.197, 6.22, 14.857], [4.268, 6.219, 14.853], [0.112, 2.063, 14.853], [2.08, 8.175, 14.9], [2.079, 4.264, 14.896], [6.231, 0.107, 14.901], [6.232, 4.018, 14.896], [8.276, 6.221, 17.765], [4.12, 2.063, 17.769], [4.191, 6.219, 17.757], [0.036, 2.06, 17.756], [6.231, 0.017, 17.799], [2.077, 8.266, 17.8], [6.233, 4.11, 17.79], [2.075, 4.173, 17.79], [2.08, 4.143, 20.654], [2.085, 8.288, 20.674], [6.237, 4.132, 20.655], [6.232, 8.301, 20.674], [-0.007, 6.221, 20.709], [0.009, 2.056, 20.68], [4.165, 6.216, 20.684], [4.149, 2.064, 20.719]]}, "structure_relaxed_in_r2scan": {"lattice_angstrom": [[8.311, 0.0, 0.0], [0.0, 8.311, 0.0], [-2.09, 3.428, 39.102]], "species": ["As", "As", "Y", "Y", "Y", "Y", "As", "As", "Y", "Y", "As", "As", "Y", "Y", "As", "As", "In", "Y", "In", "As", "As", "As", "As", "In", "Al", "Al", "Al", "Al", "As", "As", "As", "As", "In", "In", "In", "In", "As", "As", "As", "As", "Al", "Al", "Al", "Al", "As", "As", "As", "As", "In", "In", "In", "In", "As", "As", "As", "As", "Al", "Al", "Al", "Al", "As", "As", "As", "As", "In", "In", "In", "In", "As", "As", "As", "As", "Al", "Al", "Al", "Al", "As", "As", "As", "As", "In", "In", "As", "As", "As", "As", "Y", "Y", "Y", "Y", "Y", "Y", "Y", "Y", "As", "As", "As", "As", "Y", "Y", "Y", "Y", "As", "As", "As", "As"], "cartesian_positions_angstrom": [[8.335, 0.713, -15.531], [4.154, 0.716, -15.531], [6.241, -1.352, -15.52], [6.248, 2.795, -15.555], [2.092, -1.382, -15.585], [2.085, 2.795, -15.553], [0.002, 4.871, -15.465], [4.176, 4.868, -15.464], [8.356, 0.75, -12.78], [4.13, 0.752, -12.78], [6.243, 7.048, -12.404], [6.245, 2.717, -12.594], [4.202, 4.896, -12.66], [-0.025, 4.897, -12.662], [2.089, -1.432, -12.655], [2.087, 2.847, -12.438], [2.081, 1.633, -9.978], [6.24, 8.03, -9.678], [6.235, 3.801, -9.952], [8.221, 6.242, -8.695], [4.253, 6.243, -8.699], [4.328, 2.017, -8.684], [8.145, 2.019, -8.683], [2.08, 7.107, -9.986], [0.052, -0.038, -7.205], [-0.008, 4.137, -7.294], [4.11, 8.272, -7.207], [4.171, 4.138, -7.296], [6.236, -0.005, -5.908], [6.236, 4.16, -5.918], [2.082, 0.006, -5.862], [2.082, 4.148, -5.948], [6.233, 6.233, -4.298], [6.233, 2.078, -4.298], [2.078, 6.233, -4.298], [2.078, 2.078, -4.298], [0.0, 6.233, -2.695], [0.0, 2.078, -2.695], [4.156, 6.233, -2.695], [4.156, 2.078, -2.695], [0.0, 0.0, -1.348], [0.0, 4.156, -1.348], [4.156, 8.311, -1.348], [4.156, 4.156, -1.348], [6.233, 0.0, 0.0], [6.233, 4.156, 0.0], [2.078, 0.0, 0.0], [2.078, 4.156, 0.0], [6.233, 6.233, 1.603], [6.233, 2.078, 1.603], [2.078, 6.233, 1.603], [2.078, 2.078, 1.603], [0.0, 6.233, 3.206], [0.0, 2.078, 3.206], [4.156, 6.233, 3.206], [4.156, 2.078, 3.206], [0.0, 0.0, 4.554], [0.0, 4.156, 4.554], [4.156, 8.311, 4.554], [4.156, 4.156, 4.554], [6.233, 0.014, 5.895], [6.233, 4.134, 5.895], [2.078, -0.022, 5.895], [2.078, 4.17, 5.895], [6.232, 6.229, 7.48], [2.076, 2.073, 7.48], [6.232, 2.073, 7.551], [2.076, 6.229, 7.551], [4.12, 2.07, 9.102], [8.276, 6.226, 9.102], [0.032, 2.07, 9.102], [4.188, 6.226, 9.102], [4.153, 4.147, 10.488], [8.309, 4.146, 10.488], [8.308, 8.303, 10.489], [4.153, 8.302, 10.489], [2.075, 7.932, 11.857], [6.231, 0.358, 11.859], [2.075, 4.511, 11.857], [6.231, 3.779, 11.856], [2.077, 2.065, 12.605], [6.237, 6.224, 12.605], [4.065, 2.064, 14.825], [8.221, 6.221, 14.823], [4.241, 6.221, 14.822], [0.085, 2.064, 14.82], [2.076, 8.198, 14.936], [2.076, 4.247, 14.931], [6.23, 0.09, 14.937], [6.23, 4.041, 14.931], [8.272, 6.222, 17.782], [4.116, 2.064, 17.786], [4.191, 6.221, 17.775], [0.035, 2.063, 17.77], [6.231, 0.024, 17.8], [2.077, 8.262, 17.8], [6.232, 4.106, 17.79], [2.075, 4.181, 17.789], [2.078, 4.15, 20.664], [2.081, 8.293, 20.684], [6.23, 4.136, 20.664], [6.228, 8.307, 20.685], [-0.007, 6.222, 20.699], [0.005, 2.056, 20.677], [4.161, 6.217, 20.688], [4.149, 2.062, 20.708]]}}, {"contact_face": "(100)", "contact_strains_percent": [0.9, 0.9], "area_angstrom2": 86.3, "formula": "Al21As65In22Y25", "electron_barrier_eV": 0.57, "hole_barrier_eV": 0.79, "interface_energy_J_per_m2": 1.2, "rough_electron_barriers_at_the_semiconductors_upper_and_lower_faces_from_the_field_in_its_middle_eV": [0.85, 0.29], "depth_of_the_deepest_atom_whose_bonding_differs_from_the_bulks_angstrom": 4.8, "k_mesh": [4, 4, 1], "largest_force_eV_per_angstrom": 0.071, "relaxation_settled": true, "thickest_mixed_layer_angstrom": 0.0, "contact_atoms": 50, "contact_atoms_over_3.6_angstrom_from_the_semiconductors": 33, "structure_from_the_learned_potential": {"lattice_angstrom": [[4.156, 8.311, 0.0], [-8.311, 4.156, 0.0], [-3.188, 2.044, 39.38]], "species": ["As", "As", "As", "Y", "As", "As", "Y", "Y", "Y", "Y", "Y", "As", "As", "As", "Y", "As", "Y", "Y", "Y", "As", "Al", "In", "As", "As", "As", "As", "In", "In", "As", "Al", "Al", "Al", "Al", "Al", "As", "As", "As", "As", "As", "In", "In", "In", "In", "In", "As", "As", "As", "As", "As", "Al", "Al", "Al", "Al", "Al", "As", "As", "As", "As", "As", "In", "In", "In", "In", "In", "As", "As", "As", "As", "As", "Al", "Al", "Al", "Al", "Al", "As", "As", "As", "As", "As", "In", "In", "In", "In", "In", "As", "As", "As", "As", "As", "Al", "Al", "Al", "Al", "Al", "As", "As", "As", "As", "As", "In", "In", "In", "In", "Y", "As", "As", "As", "As", "Y", "Y", "As", "Y", "Y", "As", "Y", "Y", "Y", "Y", "As", "As", "Y", "As", "As", "Y", "Y", "Y", "Y", "Y", "As", "As", "As", "As", "As"], "cartesian_positions_angstrom": [[-0.559, 9.17, -15.049], [-7.231, 4.154, -15.098], [1.948, 5.836, -15.047], [-3.458, 9.549, -15.074], [-3.882, 6.668, -15.064], [-1.375, 3.335, -15.069], [-1.817, 0.455, -15.083], [-6.775, 7.055, -15.105], [-4.294, 3.766, -15.091], [-0.986, 6.254, -15.076], [-7.17, 4.113, -12.253], [-3.488, 9.525, -12.098], [-1.848, 0.481, -12.157], [-6.747, 7.035, -12.25], [1.853, 5.825, -12.214], [-4.311, 3.748, -12.217], [-0.565, 9.192, -12.172], [-1.399, 3.456, -12.183], [-3.84, 6.577, -12.102], [-0.979, 6.295, -12.228], [-1.875, 1.102, -9.73], [-2.77, 9.587, -9.362], [4.345, 7.984, -9.338], [-0.751, 3.216, -9.312], [0.005, 10.177, -8.849], [-4.134, 6.084, -8.957], [-6.678, 6.353, -9.598], [2.419, 5.672, -8.872], [-0.105, 6.491, -8.712], [-4.086, 4.044, -7.547], [-4.12, 8.02, -7.406], [0.117, -0.039, -6.99], [-0.208, 4.505, -7.292], [0.012, 8.344, -7.218], [-6.06, 4.139, -5.927], [-6.289, 8.296, -6.025], [2.124, 8.331, -5.889], [-2.19, 4.165, -5.913], [-2.112, 8.302, -5.905], [-2.078, 10.389, -4.298], [-6.233, 6.233, -4.298], [2.078, 6.233, -4.298], [-2.078, 2.078, -4.298], [-2.078, 6.233, -4.298], [-4.156, 2.078, -2.695], [-4.156, 6.233, -2.695], [-4.156, 10.389, -2.695], [0.0, 2.078, -2.695], [0.0, 6.233, -2.695], [-4.156, 4.156, -1.348], [-4.156, 8.311, -1.348], [0.0, 0.0, -1.348], [0.0, 4.156, -1.348], [0.0, 8.311, -1.348], [-6.233, 4.156, 0.0], [-6.233, 8.311, 0.0], [2.078, 8.311, 0.0], [-2.078, 4.156, 0.0], [-2.078, 8.311, 0.0], [-2.078, 10.389, 1.603], [-6.233, 6.233, 1.603], [2.078, 6.233, 1.603], [-2.078, 2.078, 1.603], [-2.078, 6.233, 1.603], [-4.156, 2.078, 3.206], [-4.156, 6.233, 3.206], [-4.156, 10.389, 3.206], [0.0, 2.078, 3.206], [0.0, 6.233, 3.206], [-4.156, 4.156, 4.554], [-4.156, 8.311, 4.554], [0.0, 0.0, 4.554], [0.0, 4.156, 4.554], [0.0, 8.311, 4.554], [-6.234, 4.15, 5.911], [-6.229, 8.3, 5.896], [2.08, 8.271, 5.904], [-2.082, 4.185, 5.904], [-2.083, 8.311, 5.896], [-2.082, 2.072, 7.451], [-6.187, 6.233, 7.513], [-2.13, 10.377, 7.512], [2.046, 6.191, 7.533], [-2.053, 6.264, 7.534], [0.004, 2.172, 9.038], [-0.01, 10.274, 9.04], [-4.198, 10.392, 9.151], [-4.117, 6.212, 9.152], [-0.003, 6.222, 9.195], [-0.115, 0.122, 10.357], [-4.048, 4.012, 10.359], [-4.159, 8.303, 10.518], [-0.102, 4.147, 10.546], [0.094, 8.294, 10.546], [-6.239, 4.144, 11.47], [2.13, 8.686, 11.911], [-2.135, 3.753, 11.914], [2.017, 4.24, 11.922], [-2.026, 8.198, 11.926], [-2.509, 10.488, 13.093], [-5.81, 6.111, 13.094], [2.833, 6.507, 13.109], [-2.846, 5.93, 13.108], [-2.083, 2.062, 14.502], [-0.836, 10.79, 15.356], [0.817, 1.647, 15.354], [-1.662, 4.974, 15.476], [1.643, 7.469, 15.48], [-1.298, 7.902, 15.599], [1.281, 4.536, 15.599], [-4.163, 8.297, 15.748], [-3.795, 11.187, 15.827], [-4.535, 5.403, 15.826], [-2.089, 2.061, 18.406], [-0.794, 10.758, 18.469], [0.775, 1.677, 18.465], [1.659, 7.497, 18.473], [-1.675, 4.934, 18.466], [1.22, 4.563, 18.463], [-1.237, 7.874, 18.466], [-4.164, 8.295, 18.552], [-3.735, 11.228, 18.587], [-4.595, 5.364, 18.583], [-3.745, 11.21, 21.446], [-2.087, 2.055, 21.364], [-4.58, 5.379, 21.438], [1.238, 4.554, 21.401], [-1.247, 7.874, 21.395], [0.82, 1.656, 21.37], [-1.67, 4.974, 21.373], [-4.156, 8.294, 21.417], [1.656, 7.46, 21.39], [-0.842, 10.778, 21.386]]}, "structure_relaxed_in_r2scan": {"lattice_angstrom": [[4.156, 8.311, 0.0], [-8.311, 4.156, 0.0], [-3.189, 2.067, 39.388]], "species": ["As", "As", "As", "Y", "As", "As", "Y", "Y", "Y", "Y", "Y", "As", "As", "As", "Y", "As", "Y", "Y", "Y", "As", "Al", "In", "As", "As", "As", "As", "In", "In", "As", "Al", "Al", "Al", "Al", "Al", "As", "As", "As", "As", "As", "In", "In", "In", "In", "In", "As", "As", "As", "As", "As", "Al", "Al", "Al", "Al", "Al", "As", "As", "As", "As", "As", "In", "In", "In", "In", "In", "As", "As", "As", "As", "As", "Al", "Al", "Al", "Al", "Al", "As", "As", "As", "As", "As", "In", "In", "In", "In", "In", "As", "As", "As", "As", "As", "Al", "Al", "Al", "Al", "Al", "As", "As", "As", "As", "As", "In", "In", "In", "In", "Y", "As", "As", "As", "As", "Y", "Y", "As", "Y", "Y", "As", "Y", "Y", "Y", "Y", "As", "As", "Y", "As", "As", "Y", "Y", "Y", "Y", "Y", "As", "As", "As", "As", "As"], "cartesian_positions_angstrom": [[-0.561, 9.151, -15.062], [-7.23, 4.132, -15.105], [1.956, 5.812, -15.074], [-3.463, 9.533, -15.093], [-3.881, 6.648, -15.079], [-1.378, 3.318, -15.078], [-1.813, 0.438, -15.103], [-6.776, 7.033, -15.13], [-4.295, 3.745, -15.088], [-0.986, 6.237, -15.081], [-7.183, 4.09, -12.26], [-3.481, 9.491, -12.077], [-1.859, 0.446, -12.137], [-6.75, 7.006, -12.252], [1.859, 5.787, -12.266], [-4.318, 3.725, -12.173], [-0.566, 9.163, -12.206], [-1.393, 3.422, -12.201], [-3.846, 6.546, -12.141], [-0.976, 6.264, -12.204], [-1.907, 1.1, -9.719], [-2.774, 9.564, -9.35], [4.254, 7.96, -9.299], [-0.739, 3.188, -9.29], [-0.011, 10.193, -8.826], [-4.121, 6.07, -8.956], [-6.649, 6.39, -9.597], [2.334, 5.683, -9.01], [-0.156, 6.502, -8.659], [-4.092, 4.05, -7.542], [-4.091, 8.016, -7.43], [0.117, 0.021, -6.976], [-0.212, 4.504, -7.283], [0.003, 8.356, -7.202], [-6.059, 4.149, -5.915], [-6.27, 8.311, -6.037], [2.119, 8.337, -5.872], [-2.192, 4.162, -5.897], [-2.115, 8.308, -5.879], [-2.078, 10.389, -4.298], [-6.233, 6.233, -4.298], [2.078, 6.233, -4.298], [-2.078, 2.078, -4.298], [-2.078, 6.233, -4.298], [-4.156, 2.078, -2.695], [-4.156, 6.233, -2.695], [-4.156, 10.389, -2.695], [0.0, 2.078, -2.695], [0.0, 6.233, -2.695], [-4.156, 4.156, -1.348], [-4.156, 8.311, -1.348], [0.0, 0.0, -1.348], [0.0, 4.156, -1.348], [0.0, 8.311, -1.348], [-6.233, 4.156, 0.0], [-6.233, 8.311, 0.0], [2.078, 8.311, 0.0], [-2.078, 4.156, 0.0], [-2.078, 8.311, 0.0], [-2.078, 10.389, 1.603], [-6.233, 6.233, 1.603], [2.078, 6.233, 1.603], [-2.078, 2.078, 1.603], [-2.078, 6.233, 1.603], [-4.156, 2.078, 3.206], [-4.156, 6.233, 3.206], [-4.156, 10.389, 3.206], [0.0, 2.078, 3.206], [0.0, 6.233, 3.206], [-4.156, 4.156, 4.554], [-4.156, 8.311, 4.554], [0.0, 0.0, 4.554], [0.0, 4.156, 4.554], [0.0, 8.311, 4.554], [-6.234, 4.152, 5.905], [-6.229, 8.303, 5.89], [2.081, 8.276, 5.902], [-2.081, 4.183, 5.902], [-2.083, 8.312, 5.89], [-2.08, 2.073, 7.462], [-6.186, 6.234, 7.509], [-2.128, 10.38, 7.509], [2.052, 6.193, 7.532], [-2.055, 6.265, 7.532], [0.012, 2.175, 9.031], [-0.016, 10.276, 9.031], [-4.195, 10.394, 9.14], [-4.12, 6.213, 9.141], [-0.002, 6.226, 9.174], [-0.108, 0.123, 10.357], [-4.051, 4.015, 10.357], [-4.156, 8.303, 10.514], [-0.092, 4.156, 10.538], [0.088, 8.294, 10.539], [-6.235, 4.146, 11.463], [2.123, 8.68, 11.889], [-2.126, 3.765, 11.888], [2.024, 4.257, 11.905], [-2.026, 8.19, 11.909], [-2.494, 10.479, 13.096], [-5.822, 6.124, 13.094], [2.849, 6.511, 13.116], [-2.856, 5.932, 13.114], [-2.081, 2.064, 14.517], [-0.839, 10.79, 15.348], [0.831, 1.649, 15.345], [-1.664, 4.976, 15.465], [1.656, 7.464, 15.468], [-1.286, 7.892, 15.623], [1.279, 4.546, 15.624], [-4.159, 8.296, 15.691], [-3.779, 11.186, 15.837], [-4.542, 5.406, 15.834], [-2.085, 2.06, 18.38], [-0.798, 10.762, 18.496], [0.786, 1.674, 18.494], [1.664, 7.495, 18.494], [-1.67, 4.934, 18.483], [1.225, 4.56, 18.46], [-1.232, 7.873, 18.46], [-4.161, 8.296, 18.55], [-3.729, 11.23, 18.58], [-4.592, 5.36, 18.576], [-3.743, 11.208, 21.445], [-2.084, 2.056, 21.356], [-4.576, 5.388, 21.437], [1.243, 4.554, 21.404], [-1.25, 7.876, 21.387], [0.823, 1.654, 21.384], [-1.664, 4.971, 21.373], [-4.153, 8.296, 21.413], [1.658, 7.459, 21.396], [-0.836, 10.781, 21.39]]}}], "notes_on_the_results": {"notes": ["at electron barriers under 0.08 eV the Fermi level is inside r²SCAN's own conduction band, whose electrons may hold the barrier up", "the search could add or remove atoms at the chemical potentials given, as if from a reservoir, and the interface energy includes what that gained; had the two crystals been their only source, with pure elements left over or the alloy's proportions shifted, the same cells would give 1.22 J/m², or less if those elements reacted in turn", "along (001) this ordered alloy is a stack of pure planes, and the search tried only three of each face's four endings, so which parent compound's layer meets the contact, and a surplus of up to a plane, may come from that limit or from only a slight preference"]}, "run_times": ["structure search with the learned potential PET-MAD, 3 runs (104 to 133 atoms): 283 to 502 s each on 16 vCPUs (AMD EPYC, Intel Xeon).", "r²SCAN relaxation in our DFT code, 2 runs (106 to 133 atoms): 69 to 129 s each on 16 vCPUs (AMD EPYC).", "r²SCAN single point in our DFT code (106 atoms): 424 s on 16 vCPUs (AMD EPYC).", "r²SCAN single point in our DFT code (133 atoms): 121 s on 60 vCPUs (Intel Xeon)."]}